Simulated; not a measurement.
{"formula": "CaAl2O4", "space_group": "P2_1/m", "property": "infrared spectrum", "method": {"name": "r²SCAN, from the harmonic vibrations at Γ and the Born charges", "program": "dft", "known_error": "In our tests of r²SCAN on 200 measured infrared and Raman lines of 41 crystals, half of the frequencies were within 1.6% and nine in ten within 7%, soft ones worst, but no intensity was compared with a measurement."}, "notes": ["By symmetry, the optical modes are 14Ag + 7Bg, seen in Raman spectra alone; and 6Au + 12Bu, seen in infrared spectra alone.", "The lines are at their harmonic, transverse frequencies. Stability away from Γ wasn't calculated. Only some are described one by one, mostly the strongest. Intensities are areas, averaged over directions and for a mole of the formula as it's written. A relative one has the largest as 100, and is null where symmetry forbids the line. Brackets give the direction of the field that is absorbed. Only the main shares of the kinetic energy are given. A line with no motion named may still stretch bonds.", "The remaining notes are on the crystal's structure and ground state.", "The gap in r²SCAN is typically 20 to 30% too narrow, by our tests."], "structure": {"cell": {"a": 5.559, "b": 3.761, "c": 7.052, "beta": 101.4}, "sites": [["Ca", "2e", 0.2313, 0.25, 0.4282], ["Al", "2e", 0.3464, 0.25, 0.8712], ["Al", "2e", 0.8442, 0.25, 0.8877], ["O", "2e", 0.0424, 0.25, 0.6969], ["O", "2e", 0.1433, 0.25, 0.0746], ["O", "2e", 0.5568, 0.25, 0.6934], ["O", "2e", 0.6421, 0.25, 0.0715]], "relaxed_in": "r²SCAN", "starting_structure": "a calculated one from the Materials Project"}, "values": {"infrared_active_lines": 18, "strongest_line_cm-1": 482, "its_intensity_km_per_mol": 1532, "total_intensity_km_per_mol": 5233, "highest_polar_longitudinal_frequency_cm-1": 843, "lines": [{"frequency_cm-1": 157, "symmetry": "Bu (⊥ b)", "relative_intensity": 4, "raman_active": false, "kinetic_energy": "Ca 72%, Al 17%"}, {"frequency_cm-1": 199, "symmetry": "Au (∥ b)", "relative_intensity": 7, "raman_active": false, "kinetic_energy": "Ca 70%, Al 19%"}, {"frequency_cm-1": 317, "symmetry": "Bu (⊥ b)", "relative_intensity": 17, "raman_active": false, "kinetic_energy": "Ca 44%, O 33%, Al 23%"}, {"frequency_cm-1": 332, "symmetry": "Bu (⊥ b)", "relative_intensity": 19, "raman_active": false, "kinetic_energy": "O 43%, Al 33%, Ca 24%"}, {"frequency_cm-1": 402, "symmetry": "Au (∥ b)", "relative_intensity": 32, "raman_active": false, "kinetic_energy": "O 77%, Al 23%"}, {"frequency_cm-1": 482, "symmetry": "Bu (⊥ b)", "relative_intensity": 100, "raman_active": false, "kinetic_energy": "O 55%, Al 44%", "motion": "stretches Al–O"}, {"frequency_cm-1": 519, "symmetry": "Au (∥ b)", "relative_intensity": 64, "raman_active": false, "kinetic_energy": "O 70%, Al 30%", "motion": "stretches Al–O"}, {"frequency_cm-1": 556, "symmetry": "Bu (⊥ b)", "relative_intensity": 56, "raman_active": false, "kinetic_energy": "O 67%, Al 33%", "motion": "stretches Al–O"}, {"frequency_cm-1": 707, "symmetry": "Bu (⊥ b)", "relative_intensity": 19, "raman_active": false, "kinetic_energy": "O 69%, Al 27%", "motion": "stretches Al–O"}, {"frequency_cm-1": 756, "symmetry": "Bg", "relative_intensity": null, "raman_active": true, "kinetic_energy": "O 98%", "motion": "stretches Al–O"}], "all_absorbing_lines_cm-1": [157, 199, 317, 322, 332, 342, 387, 402, 435, 482, 486, 519, 556, 570, 638, 646, 664, 707], "their_relative_intensities": [4, 7, 17, 1, 19, 4, 3, 32, 3, 100, 2, 64, 56, 3, 3, 1, 3, 19]}, "ground_state": {"method": "r²SCAN", "program": "dft", "energy_above_hull_meV_per_atom": 0, "magnetic_order": "none"}, "notes_on_the_results": {"notes": ["The Born charges, as means over directions and each element's atoms, are 2.34 for Ca, 2.87 for Al and −2.02 for O."]}, "run_times": {"this_property": ["r²SCAN DFPT Γ-point phonons, permittivity and Born charges with their ground state (14 atoms, 60 k-points): 2.3 min on 16 vCPUs (AMD EPYC)."]}}